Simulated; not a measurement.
{"formula": "ZrW2O8", "space_group": "P-3m1", "property": "dielectric response", "method": {"name": "r²SCAN perturbation theory for the field, and r²SCAN+rVV10 finite displacements for the vibrations, at 0 K", "program": "dft", "known_error": "In our tests against measurements, in r²SCAN, electronic permittivities under 5, in transition metals' compounds, were typically 10% off (4 crystals), and static ones under 20 were 4% off (85, mostly measured at room temperature)."}, "notes": ["The indices and the reflectance, at normal incidence, hold well below the gap and above the vibrations, and the polarisability is by Clausius and Mossotti's relation. A single permittivity is a mean over directions, and the single index and the reflectance follow from the mean electronic permittivity. The principal indices are listed lowest first, and the birefringence is their spread.", "Tensors have x along a and y in the plane of a and b, and a Born tensor is that of the atom at its site's listed position, with a row for each direction of the field. An element's sites are numbered in the structure's order.", "The listed frequencies are harmonic, at Γ and transverse, with each degenerate set given once. Stability away from Γ wasn't calculated.", "The values leave out spin–orbit coupling.", "The remaining notes are on the crystal's structure and ground state.", "In a wide-gap oxide of Ti, V, Nb, Ta, Mo or W, the gap in r²SCAN+rVV10 is typically 0 to 15% below the measured edge of absorption, by our tests."], "caution": "The crystal's structure or ground state is in some doubt; see the notes after the results.", "values": {"static_permittivity": 10.3, "electronic_permittivity": 3.72, "ionic_permittivity": 6.57, "refractive_index": 1.93, "principal_refractive_indices": [1.84, 1.973, 1.973], "birefringence": 0.133, "reflectance_below_the_gap": 0.101, "electronic_polarisability_Å3_per_formula_unit": 18.9, "static_permittivity_tensor": [[12.3, 0, 0], [0, 12.3, 0], [0, 0, 6.22]], "electronic_permittivity_tensor": [[3.89, 0, 0], [0, 3.89, 0], [0, 0, 3.39]], "born_charges_e": [{"site": "Zr", "mean": 7.17, "tensor": [[7.89, 0, 0], [0, 7.89, 0], [0, 0, 5.73]]}, {"site": "W", "mean": 4.58, "tensor": [[4.91, 0, 0], [0, 4.91, 0], [0, 0, 3.91]]}, {"site": "O1", "mean": -1.26, "tensor": [[-0.7, 0, 0], [0, -0.7, 0], [0, 0, -2.38]]}, {"site": "O2", "mean": -2.3, "tensor": [[-3.63, 1.57, -1.5], [1.57, -1.81, 0.87], [-1.21, 0.7, -1.46]]}], "infrared_active_frequencies_cm-1": [143, 217, 224, 287, 311, 346, 769, 893, 1016], "permittivity_that_each_adds": [0.06, 0.09, 3.84, 0.02, 0.59, 0.2, 1.49, 0.27, 0.0], "other_optical_frequencies_cm-1": [35, 116, 133, 143, 177, 332, 345, 347, 787, 946, 1048], "highest_polar_longitudinal_frequency_cm-1": 1017}, "measured": ["Measured on Zr(WO4)2 (P213): highest zone-centre phonon 1030 cm⁻¹ (powder, 298 K, Raman)."], "structure": {"cell": {"a": 5.955, "c": 5.417}, "sites": [["Zr", "1a", 0, 0, 0], ["W", "2d", "1/3", "2/3", 0.3132], ["O", "2d", "1/3", "2/3", 0.631], ["O", "6i", 0.1675, 0.8325, 0.2133]], "relaxed_in": "r²SCAN+rVV10", "starting_structure": "a calculated one from the Alexandria database"}, "ground_state": {"method": "r²SCAN+rVV10", "program": "dft", "energy_above_hull_meV_per_atom": 82, "magnetic_order": "none"}, "notes_on_the_results": {"notes": ["Of the 6.57 that the ions add to the mean permittivity, 3.84 comes from the vibration at 224 cm⁻¹ (kinetic energy 66% Zr and 32% O), 1.49 from that at 769 cm⁻¹ (88% O and 11% W) and 0.59 from that at 311 cm⁻¹ (71% O and 27% Zr). The polar vibrations' mean frequency, weighted by what each adds and taken over inverse squares, is 270 cm⁻¹.", "The lowest optical vibration's kinetic energy is 79% O and 21% W, and the highest one's 100% O.", "The structure's symmetry forbids piezoelectricity.", "The remaining notes are on the crystal's structure and ground state.", "The crystal's relaxation moved far from the starting structure.", "Another structure of this formula, one built by analogy with a form of ZrMo₂O₈, in space group C2/m, lies 20 meV per atom below the crystal."]}, "run_times": {"this_property": ["r²SCAN+rVV10 finite-difference Γ-point phonons with their ground state (11 atoms, 80 k-points): 27 s on 16 vCPUs (AMD EPYC).", "r²SCAN DFPT permittivity and Born charges with their ground state (11 atoms, 80 k-points, further k-points of its own for the field's response): 9 s on 16 vCPUs (AMD EPYC).", "Together these used 9.6 vCPU-minutes."]}}